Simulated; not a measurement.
{"formula": "Na3Y2ScTe6", "space_group": "C2/m", "property": "refractive index and optical absorption", "method": {"name": "r²SCAN with spin–orbit coupling, by independent particles, with the shift that would give HSE06's gap without the coupling, and without excitons, local fields or phonons", "program": "dft", "known_error": "In our tests it missed 15 measured gaps of compounds of Tl, Pb or Bi by 0.4 eV on average, mostly too low, and eight refractive indices were 4% too high."}, "notes": ["Each transition is smeared by 0.1 eV, which limits how well an onset is placed.", "The onsets share the error of HSE06's gap. In our tests on 150 semiconductors to which it gave 1 to 4 eV, HSE06 missed the measured gap by 0.3 eV on average, and was up to about 1 eV too narrow in ionic ones.", "The remaining notes are on the crystal's structure and ground state.", "The gap in r²SCAN+rVV10 is typically 20 to 30% too narrow, by our tests.", "With spin–orbit coupling a gap in r²SCAN+rVV10 is usually too narrow, so it needn't be nearer the real one than the gap without."], "caution": "Some of these results are doubtful; see the notes after them.", "values": {"refractive_index_at_long_wavelengths": 2.65, "electronic_permittivity": 7.02, "refractive_index_at_589_nm": 3.15, "refractive_index_at_589_nm_by_polarisation": {"perpendicular to the ab plane": 2.81, "along b": 3.31, "along a": 3.31}, "birefringence_at_long_wavelengths": 0.199, "birefringence_at_589_nm": 0.504, "abbe_number": null, "onset_of_direct_absorption_at_1_per_μm_eV": 2.13, "onset_above_band_gap_eV": 0.74, "onset_of_direct_absorption_at_10_per_μm_eV": 2.53, "direct_absorption_at_589_nm_per_μm": 0.68, "efficiency_of_an_ideal_solar_cell_0.5_μm_thick_by_direct_absorption_percent": 11.7}, "structure": {"cell": {"a": 7.511, "b": 13.015, "c": 7.834, "beta": 108.65}, "sites": [["Na", "2a", 0, 0, 0], ["Na", "4g", 0, 0.3297, 0], ["Y", "4h", 0, 0.1661, 0.5], ["Sc", "2d", 0, 0.5, 0.5], ["Te", "4i", 0.2555, 0, 0.7316], ["Te", "8j", 0.238, 0.3388, 0.7313]], "relaxed_in": "r²SCAN+rVV10", "starting_structure": "a calculated one from the Alexandria database"}, "ground_state": {"method": "r²SCAN+rVV10", "program": "dft", "energy_above_hull_meV_per_atom": 5, "magnetic_order": "none"}, "notes_on_the_results": {"notes": ["Every transition is moved up by 0.45 eV, which without the coupling would make the least direct gap 2.39 eV, as in HSE06. The coupling narrows r²SCAN's least direct gap by 0.29 eV, to 1.64 eV, which the shift makes 2.09 eV. It narrows r²SCAN's band gap by 0.29 eV, and the same change turns the 1.68 eV in HSE06 into 1.39 eV.", "The absorption at 589 nm is rough: near that height above the edge, a sum on this k-mesh without the coupling is up to 180% off the converged absorption. The absorption that is given below without the coupling is the converged one.", "Some polarisation reaches 1 per μm at 2.11 eV, and at 2.29 eV all of them do, a spread of 0.18 eV. The first polarisation lies along b and the last perpendicular to the ab plane, 90° apart.", "Up to 9 eV, the mean ε₂, smoothed by 0.1 eV, has peaks of 7.6 at 3.0 eV and 8.0 at 5.0 eV.", "Light of 589 nm lies above the direct gap, so the index there is the real part of a complex one, which we haven't tested and which can change fast with the wavelength. The mean index rises by 0.4213 from 656 to 486 nm, for an Abbe number of 5.1, which doesn't count, since the crystal absorbs at or near those wavelengths.", "Sunlight (AM1.5G) offers 33.1 mA/cm² above the band gap of 1.39 eV, of which a film 500 nm thick on a mirror, with no reflection at its front, absorbs 11.9 by direct transitions. With only the radiative loss of a perfect absorber with that gap, a film's efficiency would be 11.7%. With so indirect a gap a real film also absorbs with a phonon's help, as silicon does, and could be far more efficient.", "Without the coupling, by the same functional and shift, absorption would reach 1 per μm at 2.39 eV, which is 0.71 eV above its band gap of 1.68 eV; the spread between polarisations would be 0.15 eV; the index at 589 nm would be 3.04; a film's efficiency would be 9.5%."]}, "run_times": {"this_property": ["r²SCAN single point, 2 runs (12 atoms): 8 s (3×3×3 k-mesh) and 21 s (108 k-points) on 4 vCPUs (Intel Xeon).", "r²SCAN single point with band energies, 2 runs (12 atoms, 3×3×3 k-mesh): 9 s (bands at 47 k-points) and 10 s (bands at 69 k-points) on 16 vCPUs (Intel Xeon).", "r²SCAN single point with band energies (12 atoms, 3×3×3 k-mesh, bands at 30 k-points): 18 s on 4 vCPUs (Intel Xeon).", "HSE06 single point with band energies (12 atoms, 36 k-points, bands at 5 k-points): 35 s on 16 vCPUs (Intel Xeon).", "r²SCAN+SOC single point with band energies (12 atoms, 3×3×3 k-mesh, with a search for the band edges over many further k-points): 18 s on 16 vCPUs (Intel Xeon).", "r²SCAN+SOC single point with independent-particle optics (12 atoms, 100 k-points, 800-point k-mesh for the optics, 314 bands): 5.9 min on 16 vCPUs (AMD EPYC).", "r²SCAN single point with independent-particle optics (12 atoms, 100 k-points, 800-point k-mesh for the optics, 157 bands): 66 s on 16 vCPUs (Intel Xeon).", "r²SCAN single point with independent-particle optics (12 atoms, 60 k-points, 157 bands, k·p interpolation between the k-points): 97 s on 4 vCPUs (Intel Xeon).", "Together these used 2.3 vCPU-hours."]}}